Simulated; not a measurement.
{"formula": "KNa2PS4", "space_group": "I-42m", "property": "refractive index and optical absorption", "method": {"name": "r²SCAN+rVV10 by independent particles, moved to HSE06's gap, without excitons, local fields, phonons or spin–orbit coupling", "program": "dft", "known_error": "In our tests on 54 crystals with direct gaps over 1.2 eV, it missed the refractive index measured below the gap by 3% on average, while Abbe numbers were about a quarter too high, and absorption near the edge was often only half the measured."}, "notes": ["The onsets share the error of HSE06's gap. In our tests on 150 semiconductors to which it gave 1 to 4 eV, HSE06 missed the measured gap by 0.3 eV on average, and was up to about 1 eV too narrow in ionic ones.", "Coordinates of k are in the reciprocal axes of the conventional cell.", "The remaining notes are on the crystal's structure and ground state.", "The gap in r²SCAN+rVV10 is typically 20 to 30% too narrow, by our tests."], "structure": {"cell": {"a": 6.999, "c": 7.963}, "sites": [["K", "2a", 0, 0, 0], ["Na", "4d", 0, 0.5, 0.25], ["P", "2b", 0, 0, 0.5], ["S", "8i", 0.1722, 0.1722, 0.3565]], "relaxed_in": "r²SCAN+rVV10", "starting_structure": "a calculated one from the Open Quantum Materials Database"}, "values": {"refractive_index_at_long_wavelengths": 1.93, "electronic_permittivity": 3.72, "refractive_index_at_589_nm": 1.98, "refractive_index_at_589_nm_by_polarisation": {"across c": 1.99, "along c": 1.97}, "birefringence_at_long_wavelengths": 0.022, "birefringence_at_589_nm": 0.025, "abbe_number": 24, "onset_of_direct_absorption_at_1_per_μm_eV": 4.55, "onset_above_band_gap_eV": 0.85, "onset_of_direct_absorption_at_10_per_μm_eV": 5.39, "direct_absorption_at_589_nm_per_μm": 0, "efficiency_of_an_ideal_solar_cell_0.5_μm_thick_by_direct_absorption_percent": 0.0}, "ground_state": {"method": "r²SCAN+rVV10", "program": "dft", "energy_above_hull_meV_per_atom": 14, "magnetic_order": "none"}, "notes_on_the_results": {"notes": ["Every transition is moved up by 0.79 eV, which makes the least direct gap 3.70 eV, as in HSE06. That is also its band gap.", "The transition across r²SCAN+rVV10's least direct gap, at the zone-boundary point k = (0, 0, 1), is weak: its Kane energy 2|p|²/m is 0.01 eV, as a mean over polarisations (0.02 across c and 0.00 along c). That is summed over the 3 transitions within about 0.03 eV of the lowest. The first transition at that point whose mean Kane energy is 1 eV or more lies 1.94 eV higher.", "Direct absorption that is under 1 per μm, but can still matter in a thick piece, begins at the least direct gap of 3.70 eV.", "Some polarisation reaches 1 per μm at 4.47 eV, and at 4.59 eV all of them do, a spread of 0.12 eV. By axis, it is first reached at 4.59 eV across c and 4.47 eV along c.", "Up to 11 eV, the mean ε₂, smoothed by 0.1 eV, has peaks of 6.6 at 5.9 eV, 7.3 at 6.8 eV and 7.0 at 8.7 eV."]}, "run_times": {"this_property": ["HSE06 single point with band energies (8 atoms, 75 k-points, bands at 4 k-points): 12 s on 16 vCPUs (Intel Xeon).", "r²SCAN+rVV10 single point with independent-particle optics (8 atoms, 5×5×5 k-mesh, 65 bands, k·p interpolation between the k-points): 22 s on 4 vCPUs (Intel Xeon).", "r²SCAN+rVV10 single point with independent-particle optics (8 atoms, 5×5×5 k-mesh, 1 k-point for the optics, 17 empty bands): 14 s on 4 vCPUs (Intel Xeon).", "Together these used 5.6 vCPU-minutes."]}}